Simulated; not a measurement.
{"formula": "MnRhPdSn", "space_group": "I-4m2", "property": "Bader charges", "method": {"name": "r²SCAN, with Bader's analysis of the density", "program": "our DFT code", "known_error": "In our tests on over 100 crystals, our DFT code's and VASP's mean charges of an element differed by 0.01 e in the median, and by about 0.3 e at most, in perchlorates, where our DFT code's match a calculation with all the electrons."}, "notes": ["A Bader charge is not an oxidation state: in a salt it's usually smaller, and in an alloy it also counts how the atoms share the space.", "Our own script averages the atoms' charges, and gives any maximum of the density on a bond between two like atoms of a non-metal or metalloid to those atoms.", "Electrons between the atoms, as in an electride, count as an atom's unless the density has a maximum there.", "The values leave out spin–orbit coupling.", "The remaining notes are on the crystal's structure and ground state.", "r²SCAN can give a metal moments that are too large, or that the real one lacks, and can choose the wrong order."], "caution": "The crystal's structure or ground state is in some doubt; see the notes after the results.", "structure": {"cell": {"a": 4.598, "c": 5.972}, "sites": [["Mn", "2a", 0, 0, 0], ["Rh", "2c", 0, 0.5, 0.25], ["Pd", "2d", 0, 0.5, 0.75], ["Sn", "2b", 0, 0, 0.5]], "relaxed_in": "r²SCAN", "starting_structure": "a calculated one from the Alexandria database"}, "values": {"mean_charges_e": {"Mn": 0.87, "Rh": -0.81, "Pd": -0.65, "Sn": 0.58}, "mean_basin_volumes_Å3": {"Mn": 11.2, "Rh": 18.3, "Pd": 17.4, "Sn": 16.3}}, "ground_state": {"method": "r²SCAN", "program": "our DFT code", "energy_above_hull_meV_per_atom": 43, "magnetic_order": "antiferromagnetic", "kind_of_order_is_decided_in_this_method": false}, "notes_on_the_results": {"notes": ["The remaining notes are on the crystal's structure and ground state.", "The crystal's relaxation began in space group F-43m with 4 atoms in the primitive cell, and didn't keep that symmetry.", "The magnetic order is undecided, since the lowest states are too close to rank with confidence.", "Against the structure on which the magnetic orders were first compared, the lowest one's relaxation strains the crystal by up to 5.7%."]}, "run_times": {"this_property": ["Our DFT code, r²SCAN single point with Bader charges (16 atoms, 864 k-points, spin-polarised): 70 s on 16 vCPUs (AMD EPYC)."]}}